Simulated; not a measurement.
{"title": "Ligand exchange on a hydrogen-ended face, on Si₀.₅Ge₀.₅(100)-(2×1), with one H on each dimer atom: ZnEt₂ binds at Si–H and loses Et as C₂H₆", "sort": "ligand exchange on a hydrogen-ended face", "process": "Steps of this sort occur in a precursor's half-cycle of atomic layer deposition. These molecules and this surface are one of many combinations that were calculated for comparison, and need not be a working process.", "equation": "Si–H* + ZnEt₂ → Si–ZnEt* + C₂H₆", "notation": "A star marks what is bound to the surface. Et is ethyl.", "surface": "Si₀.₅Ge₀.₅(100)-(2×1), with one H on each dimer atom", "molecules": ["ZnEt₂, diethylzinc (DEZ)", "C₂H₆, ethane"], "series": [{"series": "on several surfaces: ZnEt₂ binds at X–H and loses Et as C₂H₆", "what_changes": "the surface", "here": "Si₀.₅Ge₀.₅(100)-(2×1), with one H on each dimer atom"}], "method": {"slab": "The slab was cut from the bulk crystal, with 7 atomic layers and an H-capped back. The lowest 2 layers and their H are held. The cell has r²SCAN+rVV10's own lattice constants. The alloy is one random arrangement, with each layer half Ge and every dimer Si–Ge, whereas Ge gathers at a real face. For this record DFT relaxed all but the 32 held atoms of the slab's 80 (Ge₂₈Si₂₈H₂₄), in a periodic cell of 11.07 by 11.07 Å at 90° (1.22 nm²) that is 27.5 Å high.", "dft": "Plane-wave PAW DFT in our DFT code, with a cutoff of 510 eV (around which the plane waves fade out), a 2×2 mesh of k-points shifted from Γ by 0.5 and 0.5 of a step, Gaussian smearing of 0.01 eV and a dipole correction. Each gas is one molecule in a box, at the same cutoff. Structures were converged on r²SCAN+rVV10's own forces, to 0.03 eV/Å unless a doubt says otherwise, by our optimiser, in which a learned potential only chooses the next point. Each energy is then a single point with a search for lower electronic states, magnetic ones included. The values in HSE06-D3(BJ), rev-vdW-DF2, RPBE and ωB97M-V are such single points on r²SCAN+rVV10's structures, and not those methods' own minima or saddles. RPBE has no dispersion term, so can put a state that dispersion binds, as it does a large adsorbed molecule, far too high.", "search": "Paths were searched with the potential PET-MAD (PET-MAD-S 1.6, learned from r²SCAN without spin), with D3(BJ) added. From 6 choices of reacting atoms it relaxed 224 poses with the bonds half made, tried to climb from 32 of them to saddles, and drove the bonds from 20 other starts, and found 20 paths, repeats included. The choices were of these sorts: at a SiH bonded to three Ge, with that group's own hydrogen; at a SiH bonded to two Ge and one Si, with that group's own hydrogen; at a SiH bonded to one Ge and two Si, with that group's own hydrogen. A second learned potential made 169 further searches for saddles and relaxed 200 poses of the adsorbed gas. The path that is given began as the second potential's proposal. 10 of the lowest paths were then tried in DFT. The record gives one that runs downhill from the gas if there is one, and otherwise the lowest, preferring those without side reactions. Each saddle has a negative curvature in DFT, and was followed down on both sides. A lower path, or another reaction altogether, may exist. Any barrier between the gas and the path's start wasn't searched for in DFT.", "clusters": "A value “on a cluster” is the slab's in ωB97M-V, plus the named method's less ωB97M-V's on C4H20GeSi3Zn, which is cut from each structure around the reacting atoms, with H on its 8 cut bonds. A gas is its own cluster. Those runs are our DFT code's, all-electron and scalar-relativistic, with the functionals in x2c-TZVPPall with added diffuse functions, and with no counterpoise correction. CCSD(T) is on restricted Hartree–Fock orbitals, with a frozen core and frozen natural orbitals, in x2c-TZVPPall, and MP2 adds the step to x2c-QZVPPall with diffuse functions, without extrapolating. Whatever the cluster leaves out, such as most of a molecule's binding by dispersion, stays the hybrid's. As a test of the cut, the change from r²SCAN+rVV10 to ωB97M-V in the barrier differs by 0.01 eV between cluster and slab, or 1% of that value.", "zero_point_terms": "They are harmonic, from the vibrations of 17 atoms at and around the reacting bonds, with all the others held. Each is for r²SCAN+rVV10's own states, and needn't suit a method whose value is between others. None is given for a value whose free molecule isn't wholly among those atoms.", "warnings": "The optimiser's points go through the program's interface for dynamics, which can warn of a trajectory's energy whenever the search jumps to an unrelated structure. A real change of electronic state at a given structure shows against its single point, and is then listed as a doubt."}, "known_errors": ["This sort of step hasn't been checked against measurements. Where 17 of our saddles' energies from the gas were set against experiments, mostly for small molecules on silicon and metals, r²SCAN+rVV10 was off by 0.38 eV on average (70% of their mean size), and too low in 16. On the same structures the error was 0.30 eV (55%) in rev-vdW-DF2, 0.28 eV (51%) in RPBE.", "In 97 random steps of this kind, searched with one potential, a second search with twice the tries found a path more than 0.1 eV lower, or one with no barrier, in 16, where barriers averaged 0.9 eV. Three slower ones hadn't ended, and neither search can find a mechanism that wasn't among its routes.", "On our structures, mostly of non-metals, VASP's single points repeated 133 of r²SCAN+rVV10's barriers to 0.008 eV on average (1% of their mean size), and 159 reaction energies to 0.012 eV (1%). A finer k-mesh moved such values by under 0.01 eV on average (under 1%), and by 0.17 eV at most.", "Energies are electronic ones, extrapolated to no smearing, with no zero-point, thermal or entropy terms and no spin–orbit coupling. They hold for this slab and coverage, and the slab's size wasn't varied for this case."], "reacting_bonds": {"site_and_mechanism": "at a SiH bonded to one Ge and two Si, with that group's own hydrogen", "bonds_to_form": ["H79–C90", "Zn81–Si55"], "bonds_to_break": ["Si55–H79", "Zn81–C90"]}, "outcome": "One saddle was found on the path.", "values": [{"quantity": "barrier", "definition": "The energy of the saddle less that of the adsorbed complex. The path itself starts 0.12 eV above the latter, and no barrier between those two was calculated.", "eV": {"r²SCAN+rVV10": 1.3, "CCSD(T) on a cluster": 1.58, "HSE06-D3(BJ)": 1.37, "rev-vdW-DF2": 1.3, "RPBE": 1.18, "ωB97M-V": 1.67}, "agreement": "The slab's 4 methods with dispersion span 0.37 eV, or 28% of r²SCAN+rVV10's value.", "zero_point_term_to_add_eV": {"r²SCAN+rVV10": -0.05}}, {"quantity": "saddle's energy from the gas", "definition": "The energy of the saddle less that of the reactants apart. It's negative where the saddle lies below the gas's level.", "eV": {"r²SCAN+rVV10": 0.75, "CCSD(T) on a cluster": 0.98, "HSE06-D3(BJ)": 0.71, "rev-vdW-DF2": 0.84, "RPBE": 1.64, "ωB97M-V": 1.08}, "agreement": "The slab's 4 methods with dispersion agree on the sign, and span 0.37 eV, or 49% of r²SCAN+rVV10's value. RPBE, without dispersion, has the same sign as r²SCAN+rVV10."}, {"quantity": "reverse barrier", "definition": "The energy of the saddle less that of the path's end.", "eV": {"r²SCAN+rVV10": 2.11, "CCSD(T) on a cluster": 2.35, "HSE06-D3(BJ)": 2.23, "rev-vdW-DF2": 2.12, "RPBE": 2.22, "ωB97M-V": 2.44}, "agreement": "The slab's 4 methods with dispersion span 0.33 eV, or 16% of r²SCAN+rVV10's value.", "zero_point_term_to_add_eV": {"r²SCAN+rVV10": -0.15}}, {"quantity": "largest rise", "definition": "Each method's own largest rise from one state to a later one, between the reactants and the products, among the states that it calculated. In r²SCAN+rVV10 it's from the adsorbed complex to the saddle.", "eV": {"r²SCAN+rVV10": 1.3, "CCSD(T) on a cluster": 1.58, "HSE06-D3(BJ)": 1.37, "rev-vdW-DF2": 1.3, "RPBE": 1.64, "ωB97M-V": 1.67}, "agreement": "The slab's 4 methods with dispersion span 0.37 eV, or 28% of r²SCAN+rVV10's value.", "zero_point_term_to_add_eV": {"r²SCAN+rVV10": -0.05}}, {"quantity": "adsorption energy", "definition": "The energy of the adsorbed complex less that of the reactants apart. It's negative where the gas binds, before it reacts. Only places near the reacting sites were searched.", "eV": {"r²SCAN+rVV10": -0.55, "CCSD(T) on a cluster": -0.6, "HSE06-D3(BJ)": -0.66, "rev-vdW-DF2": -0.46, "RPBE": 0.46, "ωB97M-V": -0.59}, "agreement": "The slab's 4 methods with dispersion agree on the sign, and span 0.20 eV, or 36% of r²SCAN+rVV10's value. RPBE, without dispersion, has the opposite sign to r²SCAN+rVV10."}, {"quantity": "reaction energy", "definition": "The energy of the products apart less that of the reactants apart. It's negative where the step releases energy. The surface after was relaxed from this path's end, and may not be in its lowest form.", "eV": {"r²SCAN+rVV10": -1.1, "CCSD(T) on a cluster": -1.05, "HSE06-D3(BJ)": -1.26, "rev-vdW-DF2": -1.08, "RPBE": -0.87, "ωB97M-V": -1.07}, "agreement": "The slab's 4 methods with dispersion agree on the sign, and span 0.19 eV, or 17% of r²SCAN+rVV10's value. RPBE, without dispersion, has the same sign as r²SCAN+rVV10."}, {"quantity": "reaction energy before anything leaves", "definition": "The energy of the path's end less that of the reactants apart.", "eV": {"r²SCAN+rVV10": -1.36, "CCSD(T) on a cluster": -1.36, "HSE06-D3(BJ)": -1.53, "rev-vdW-DF2": -1.28, "RPBE": -0.58, "ωB97M-V": -1.36}, "agreement": "The slab's 4 methods with dispersion agree on the sign, and span 0.25 eV, or 18% of r²SCAN+rVV10's value. RPBE, without dispersion, has the same sign as r²SCAN+rVV10."}, {"quantity": "desorption energy of what leaves", "definition": "The energy of the products apart less that of the path's end. It includes the surface's relaxation afterwards, and no barrier to it was searched for.", "eV": {"r²SCAN+rVV10": 0.26, "CCSD(T) on a cluster": 0.31, "HSE06-D3(BJ)": 0.27, "rev-vdW-DF2": 0.2, "RPBE": -0.29, "ωB97M-V": 0.29}, "agreement": "The slab's 4 methods with dispersion agree on the sign, and span 0.09 eV, or 35% of r²SCAN+rVV10's value. RPBE, without dispersion, has the opposite sign to r²SCAN+rVV10.", "zero_point_term_to_add_eV": {"r²SCAN+rVV10": -0.03}}], "rate_constants": {"about": "log₁₀ of rates in s⁻¹ over one saddle at one site, by harmonic transition-state theory. Each takes its method's energies, and r²SCAN+rVV10's quantum vibrations of the atoms that the zero-point terms cover, with those under 50 cm⁻¹ raised to that. The spread is that of the methods with dispersion. It isn't the whole error, since tunnelling, other paths, anharmonic motion and the other atoms' entropy are left out. None is given where a barrier is too low for the theory, or from a molecule that the method binds by under 3kT. They haven't been checked against measurements, and aren't rates of growth or etching.", "tables": [{"of": "From the adsorbed complex over the saddle. The molecule can desorb instead, so this doesn't rank gases by how readily they react.", "rates": [{"celsius": 100, "log10_per_second": {"r²SCAN+rVV10": -4.4, "CCSD(T) on a cluster": -8.2, "HSE06-D3(BJ)": -5.3, "rev-vdW-DF2": -4.3, "RPBE": null, "ωB97M-V": -9.3}, "spread_in_decades": 5.0}, {"celsius": 200, "log10_per_second": {"r²SCAN+rVV10": -0.7, "CCSD(T) on a cluster": -3.7, "HSE06-D3(BJ)": -1.4, "rev-vdW-DF2": -0.7, "RPBE": null, "ωB97M-V": -4.6}, "spread_in_decades": 3.9}, {"celsius": 300, "log10_per_second": {"r²SCAN+rVV10": 1.7, "CCSD(T) on a cluster": -0.8, "HSE06-D3(BJ)": 1.1, "rev-vdW-DF2": 1.7, "RPBE": null, "ωB97M-V": -1.5}, "spread_in_decades": 3.2}, {"celsius": 400, "log10_per_second": {"r²SCAN+rVV10": 3.4, "CCSD(T) on a cluster": 1.2, "HSE06-D3(BJ)": 2.8, "rev-vdW-DF2": 3.4, "RPBE": null, "ωB97M-V": 0.6}, "spread_in_decades": 2.8}]}, {"of": "Backwards from the path's end over the saddle. The molecule can desorb instead, so this doesn't rank gases by how readily they react.", "rates": [{"celsius": 100, "log10_per_second": {"r²SCAN+rVV10": -14.6, "CCSD(T) on a cluster": -17.8, "HSE06-D3(BJ)": -16.3, "rev-vdW-DF2": -14.7, "RPBE": null, "ωB97M-V": -19.1}, "spread_in_decades": 4.5}, {"celsius": 200, "log10_per_second": {"r²SCAN+rVV10": -9.0, "CCSD(T) on a cluster": -11.5, "HSE06-D3(BJ)": -10.3, "rev-vdW-DF2": -9.1, "RPBE": null, "ωB97M-V": -12.5}, "spread_in_decades": 3.5}, {"celsius": 300, "log10_per_second": {"r²SCAN+rVV10": -5.3, "CCSD(T) on a cluster": -7.4, "HSE06-D3(BJ)": -6.4, "rev-vdW-DF2": -5.4, "RPBE": null, "ωB97M-V": -8.2}, "spread_in_decades": 2.9}, {"celsius": 400, "log10_per_second": {"r²SCAN+rVV10": -2.7, "CCSD(T) on a cluster": -4.5, "HSE06-D3(BJ)": -3.6, "rev-vdW-DF2": null, "RPBE": null, "ωB97M-V": -5.2}}]}]}, "notes": ["A separate search over sites and conformers found no product of this equation alone that lies more than 0.05 eV below this path's."], "states": {"about": "All of these are r²SCAN+rVV10's, unless a key names another method. An atom's number is its place in the cell, and a bonded neighbour is any atom within about 1.3 times the sum of the covalent radii, which at a saddle can be a mere contact. Energies count from the surface before the step, with any arriving gas far away. An imaginary wavenumber is from DFT's curvature along a direction that the optimiser's model gave, so its size is a lower limit. Stiff vibrations are the harmonic ones above 1300 cm⁻¹, of the atoms around the reacting bonds alone. Bader's charges are left out where their basins were doubtful, and on a slab with covalent bonds between like atoms, where their signs can mislead. Löwdin's are on another scale, and are too positive by the electrons that their orbitals miss, as their mean shows. A slab's gap and edges are those of the whole thin slab at its k-points, surface states and underside included, so they aren't the material's own. Those points omit Γ, so they can overstate even the slab's gap, and serve only to compare states. Where a molecule has no bound empty level, its LUMO is a state of its box. The dipole is the whole cell's, and is positive where its positive end is on top.", "in_order": [{"state": "the surface before the step", "is": "a minimum", "lengths_Å": {"Si55–H79": 1.49}, "stiff_vibrations_per_cm": [2057, 2159], "bonded_neighbours_Å": {"Si55": "H79 1.49, Si47 2.35, Si48 2.36, Ge54 2.45", "H79": "Si55 1.49"}, "loewdin_charges_e": {"Si55": 0.17, "H79": -0.04, "mean of all atoms": 0.03}, "gap_eV": {"r²SCAN+rVV10": 1.68, "HSE06-D3(BJ)": 2.07}, "band_edges_from_the_vacuum_eV": {"r²SCAN+rVV10": {"highest_filled": -5.06, "lowest_empty": -3.38}, "HSE06-D3(BJ)": {"highest_filled": -5.27, "lowest_empty": -3.2}}, "dipole_e_Å": 0.01}, {"state": "the arriving gas", "is": "a molecule of ZnC₄H₁₀", "lengths_Å": {"Zn81–C90": 1.93}, "bonded_neighbours_Å": {"Zn81": "C83 1.93, C90 1.93", "C90": "H95 1.10, H94 1.10, C89 1.53, Zn81 1.93"}, "loewdin_charges_e": {"Zn81": 1.12, "C90": -0.78, "mean of all atoms": 0.04}, "homo_lumo_gap_eV": {"r²SCAN+rVV10": 5.15, "HSE06-D3(BJ)": 5.59}}, {"state": "the adsorbed complex", "is": "a minimum off the path, the lowest that was found with the gas whole, which may lie at another site", "energy_eV": -0.55, "lengths_Å": {"Zn81–C90": 1.94, "Zn81–H80": 2.37, "Zn81–H77": 2.44}, "bonded_neighbours_Å": {"H77": "Si53 1.50", "H80": "Ge56 1.55", "Zn81": "C83 1.94, C90 1.94", "C90": "H95 1.10, H94 1.10, C89 1.53, Zn81 1.94"}, "loewdin_charges_e": {"H77": -0.09, "H80": -0.07, "Zn81": 1.15, "C90": -0.76, "mean of all atoms": 0.03}, "gap_eV": {"r²SCAN+rVV10": 1.67, "HSE06-D3(BJ)": 2.07}, "dipole_e_Å": -0.01}, {"state": "the path's start", "is": "a minimum", "energy_eV": -0.43, "lengths_Å": {"H79–C90": 2.89, "Zn81–Si55": 3.61, "Si55–H79": 1.5, "Zn81–C90": 1.94}}, {"state": "the saddle", "is": "a saddle", "energy_eV": 0.75, "lengths_Å": {"H79–C90": 1.6, "Zn81–Si55": 2.63, "Si55–H79": 1.91, "Zn81–C90": 2.15}, "angles_deg": {"Si55–H79–C90": 178, "Zn81–C90–H79": 48, "H79–Si55–Zn81": 37, "C90–Zn81–Si55": 94}, "imaginary_wavenumber_per_cm": 1198, "bonded_neighbours_Å": {"Si55": "Si47 2.36, Si48 2.36, Ge54 2.47, Zn81 2.63", "H79": "Zn81 1.60", "Zn81": "H79 1.60, C83 1.93, C90 2.15, Si55 2.63", "C90": "H94 1.09, H95 1.10, C89 1.52, Zn81 2.15"}, "loewdin_charges_e": {"Si55": -0.23, "H79": -0.01, "Zn81": 1.29, "C90": -0.64, "mean of all atoms": 0.03}, "gap_eV": {"r²SCAN+rVV10": 1.69, "HSE06-D3(BJ)": 2.08}, "dipole_e_Å": 0.26}, {"state": "the path's end", "is": "a minimum", "energy_eV": -1.36, "lengths_Å": {"H79–C90": 1.09, "Zn81–Si55": 2.33, "Si55–H79": 4.2, "Zn81–C90": 3.12}, "bonded_neighbours_Å": {"Si55": "Zn81 2.33, Si47 2.36, Si48 2.37, Ge54 2.46", "H79": "C90 1.09", "Zn81": "C83 1.94, Si55 2.33", "C90": "H79 1.09, H95 1.09, H94 1.10, C89 1.52"}, "loewdin_charges_e": {"Si55": -0.37, "H79": 0.18, "Zn81": 1.08, "C90": -0.42, "mean of all atoms": 0.03}, "gap_eV": {"r²SCAN+rVV10": 1.69, "HSE06-D3(BJ)": 2.09}, "dipole_e_Å": 0.16}, {"state": "the surface after the step", "is": "a minimum", "lengths_Å": {"Zn81–Si55": 2.33}, "stiff_vibrations_per_cm": [1439, 2046, 3004, 3048], "bonded_neighbours_Å": {"Si55": "Zn81 2.33, Si47 2.36, Si48 2.37, Ge54 2.47", "Zn81": "C83 1.94, Si55 2.33"}, "loewdin_charges_e": {"Si55": -0.38, "Zn81": 1.06, "mean of all atoms": 0.03}, "gap_eV": {"r²SCAN+rVV10": 1.69, "HSE06-D3(BJ)": 2.09}, "band_edges_from_the_vacuum_eV": {"r²SCAN+rVV10": {"highest_filled": -4.9, "lowest_empty": -3.21}, "HSE06-D3(BJ)": {"highest_filled": -5.12, "lowest_empty": -3.03}}, "dipole_e_Å": 0.12}, {"state": "the leaving gas", "is": "a molecule of C₂H₆", "lengths_Å": {"H79–C90": 1.09}, "bonded_neighbours_Å": {"H79": "C90 1.09", "C90": "H94 1.09, H95 1.09, H79 1.09, C89 1.52"}, "loewdin_charges_e": {"H79": 0.2, "C90": -0.44, "mean of all atoms": 0.04}, "homo_lumo_gap_eV": {"r²SCAN+rVV10": 8.37, "HSE06-D3(BJ)": 8.77}}]}, "structures": {"about": "Positions in Å of the reacting groups and the atoms that hold them, with the vacuum along +z. The slab is periodic in its plane, so two bonded atoms may be printed a cell apart. The minima and saddles are r²SCAN+rVV10's.", "the path's start": "Si47 -1.29 9.60 13.90; Si48 1.46 12.36 13.82; Ge54 2.28 8.85 15.11; Si55 0.52 10.56 15.04; H79 0.18 10.96 16.45; Zn81 0.74 11.87 18.40; C82 3.56 12.05 19.23; C83 2.55 11.20 18.46; H84 4.56 11.61 19.23; H85 3.65 13.05 18.81; H86 3.27 12.17 20.28; H87 2.52 10.19 18.89; H88 2.89 11.06 17.43; C89 -2.17 11.64 17.95; C90 -1.07 12.56 18.50; H91 -2.15 10.66 18.42; H92 -3.17 12.06 18.10; H93 -2.06 11.48 16.87; H94 -1.10 13.53 17.98; H95 -1.28 12.79 19.55", "the saddle": "Si47 -1.26 9.62 13.92; Si48 1.45 12.33 13.82; Ge54 2.25 8.88 15.11; Si55 0.50 10.61 15.13; H79 -0.34 11.39 16.67; Zn81 0.95 11.33 17.62; C82 3.01 12.22 19.49; C83 2.60 11.07 18.58; H84 3.94 11.99 20.03; H85 3.19 13.14 18.92; H86 2.25 12.45 20.24; H87 2.45 10.15 19.16; H88 3.38 10.85 17.86; C89 -2.33 11.37 17.57; C90 -1.04 12.09 17.93; H91 -2.32 10.34 17.92; H92 -3.20 11.87 18.01; H93 -2.49 11.34 16.49; H94 -1.03 13.13 17.60; H95 -0.89 12.08 19.02", "the path's end": "Si47 -1.27 9.62 13.94; Si48 1.45 12.33 13.80; Ge54 2.26 8.89 15.11; Si55 0.50 10.61 15.13; H79 -3.37 10.71 16.75; Zn81 0.32 11.56 17.25; C82 -0.13 13.98 18.76; C83 0.36 12.54 18.92; H84 -0.10 14.53 19.70; H85 0.48 14.54 18.04; H86 -1.16 14.02 18.40; H87 -0.26 12.01 19.66; H88 1.38 12.52 19.31; C89 -3.60 11.80 18.63; C90 -2.75 11.17 17.53; H91 -4.24 11.05 19.10; H92 -2.97 12.24 19.41; H93 -4.24 12.58 18.23; H94 -2.13 11.92 17.04; H95 -2.10 10.38 17.93"}, "run_times": ["search for the step's paths with the learned potential PET-MAD and D3(BJ) (95 atoms): 1,944 s on 16 vCPUs (AMD EPYC).", "first guesses at the step's saddles with the learned potential PET-MAD and D3(BJ) (95 atoms): 391 s on 16 vCPUs (AMD EPYC).", "searches for saddles and their ends with a learned potential, and not DFT, 3 runs (95 atoms): 27 to 78 s each on one shared H100.", "turning groups about their bonds, with no energies: 2 s on 4 vCPUs (Intel Xeon).", "relaxations with a learned potential, and not DFT, 2 runs (87 to 95 atoms): 23 s each on one shared H100.", "checks of the proposed structures with the learned potential PET-MAD and D3(BJ), 2 runs (95 atoms): 49 to 158 s each on 8 vCPUs (AMD EPYC).", "r²SCAN+rVV10 relaxation in our DFT code, with the learned potential PET-MAD choosing the steps, 10 runs (80 to 95 atoms): 56 to 161 s each on 16 vCPUs (AMD EPYC, Intel Xeon).", "r²SCAN+rVV10 single point in our DFT code, with a search for lower electronic states, 13 runs (80 to 95 atoms): 95 to 891 s each on 16 vCPUs (AMD EPYC, Intel Xeon, Intel Xeon 6975P-C).", "r²SCAN+rVV10 relaxation of a molecule in our DFT code, with the learned potential PET-MAD choosing the steps, 3 runs (8 to 15 atoms): 26 to 39 s each on 8 vCPUs (AMD EPYC, Intel Xeon).", "r²SCAN+rVV10 single point of a molecule in our DFT code, with a search for lower electronic states, 3 runs (8 to 15 atoms): 17 to 30 s each on 8 vCPUs (AMD EPYC).", "r²SCAN+rVV10 search for saddles and their ends in our DFT code, with the learned potential PET-MAD choosing the steps (95 atoms): 2,616 s on 16 vCPUs (Intel Xeon).", "search for the lowest product with the learned potential PET-MAD and D3(BJ) (95 atoms): 254 s on 16 vCPUs (AMD EPYC).", "rev-vdW-DF2 single point of a molecule in our DFT code, with a search for lower electronic states, 2 runs (8 to 15 atoms): 15 to 25 s each on 8 vCPUs (AMD EPYC, Intel Xeon).", "RPBE single point of a molecule in our DFT code, with a search for lower electronic states, 2 runs (8 to 15 atoms): 8 to 13 s each on 8 vCPUs (AMD EPYC, Intel Xeon).", "HSE06-D3(BJ) single point of a molecule in our DFT code, with a search for lower electronic states, 2 runs (8 to 15 atoms): 18 to 45 s each on 8 vCPUs (AMD EPYC, Intel Xeon).", "ωB97M-V single point of a molecule in our DFT code, with a search for lower electronic states, 2 runs (8 to 15 atoms): 43 to 111 s each on 8 vCPUs (AMD EPYC, Intel Xeon).", "rev-vdW-DF2 single point in our DFT code, with a search for lower electronic states (80 atoms): 52 s on 16 vCPUs (AMD EPYC).", "RPBE single point in our DFT code, with a search for lower electronic states (80 atoms): 60 s on 16 vCPUs (AMD EPYC).", "HSE06-D3(BJ) single point in our DFT code, with a search for lower electronic states (80 atoms): 22 s on one H200.", "ωB97M-V single point in our DFT code, with a search for lower electronic states (80 atoms): 41 s on one H200.", "rev-vdW-DF2 single points on 4 structures in our DFT code, with a search for lower electronic states (95 atoms): 387 s on 16 vCPUs (AMD EPYC).", "RPBE single points on 4 structures in our DFT code, with a search for lower electronic states (95 atoms): 318 s on 16 vCPUs (AMD EPYC).", "HSE06-D3(BJ) single points on 4 structures in our DFT code, with a search for lower electronic states (95 atoms): 79 s on one H100.", "ωB97M-V single points on 4 structures in our DFT code, with a search for lower electronic states (95 atoms): 272 s on one H100.", "r²SCAN+rVV10 force constants by finite differences in our DFT code, 5 runs (80 to 95 atoms): 302 to 1,742 s each on 16 vCPUs (AMD EPYC, Intel Xeon, Intel Xeon 6975P-C).", "r²SCAN+rVV10 force constants by finite differences in our DFT code, 2 runs (8 to 15 atoms): 327 to 763 s each on 8 vCPUs (Intel Xeon).", "single points of a molecule or a capped cluster in HSE06-D3(BJ), ωB97M-V, r²SCAN+rVV10, in a triple-zeta basis, in our DFT code, 7 runs (8 to 29 atoms): 9 to 83 s each on 8 vCPUs (Intel Xeon).", "CCSD(T) of a molecule or a capped cluster in a triple-zeta basis, with MP2 in a quadruple-zeta one, in our DFT code, 3 runs (8 to 15 atoms): 50 to 89 s each on 8 vCPUs (AMD EPYC, Intel Xeon).", "CCSD(T) of a molecule or a capped cluster in a triple-zeta basis, with MP2 in a quadruple-zeta one, in our DFT code, 3 runs (29 atoms): 123 to 591 s each on 32 vCPUs (AMD EPYC, Intel Xeon).", "CCSD(T) of a molecule or a capped cluster in a triple-zeta basis, with MP2 in a quadruple-zeta one, in our DFT code (21 atoms): 245 s on 16 vCPUs (Intel Xeon)."]}